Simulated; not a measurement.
{"material": "amorphous SiO₂/largely crystalline HfO₂ with an oxide layer of 50% Ba and 50% Ga", "family": "dipole layers between amorphous silica and largely crystalline hafnia", "design": {"dopant": "Ga", "codopant": "Ba", "share": 50}, "added_cations_1e14_per_cm2": {"Ba": 3.63, "Ga": 3.63}, "method": "Learned potentials made this structure. NEP89 quenched the two films, and PET-MAD relaxed them, and then, with every mass set to 25 u, melted the middle of the stack at 5000 K, held it at 3200 K for 4.5 ps, cooled it to 1400 K in 9 ps and then to 100 K, and relaxed it. r²SCAN at 500 eV (PAW, Γ point, dipole correction) then relaxed it for up to 12 steps, towards 0.12 eV/Å. Atoms tagged 0 stayed where the potentials put them, and those tagged 2 moved as one body. The undoped stacks' and crystalline oxides' values were calculated beforehand in the DFT code, with the same PAW files. A threshold shift is the vacuum step of a blank, which is the same stack with a layer of HfO₂, less this stack's.", "check_against_measurements": "This method missed its check: for six elements, differences between mean shifts were 0.32 V off, where 0.25 was allowed and predicting no change gives 0.44. That supports a large change's direction, and not its size. The other quantities are unchecked. No measured shift was compared for Ba. No measured shift was compared for Ga.", "limits": "There is no silicon channel, gate metal or fixed charge, and the layer was put at the interface by hand. The potentials have no explicit long-range electrostatics. PET-MAD's energies favour large dipoles more than r²SCAN's do, so it probably exaggerates differences between layers. The slab's free faces can set its gap. The melt's height is fixed by an assumed volume for each oxide, which the added thickness mostly repeats.", "note": "This is one small glass. Its step scatters from glass to glass by 0.6 to 1.2 V, depending on the layer, so only the mean of many is a prediction. A state's shares are as the DFT code divides it among the atoms, and another division would give other shares.", "zero_of_the_shifts": "The blank only adds HfO₂ to HfO₂, which should shift nothing, yet its vacuum step lies 0.26 ± 0.05 V from that of the stack with no layer, for an unknown cause. So the zero of these shifts is unsure by about that much, and those from the blank were mostly more negative than the measured ones.", "threshold_shift_of_all_cells_V": {"mean": -0.695, "standard_error": 0.082, "cells": 128, "mean_from_the_stack_with_no_layer": -0.43}, "r2SCAN": {"vacuum_step_hafnia_less_silica_eV": -1.443, "slab_gap_eV": 3.615, "highest_filled_state_shares": {"Si": 0.0, "O": 0.94, "Hf": 0.03, "Ga": 0.0, "Ba": 0.03}, "lowest_empty_state_shares": {"Si": 0.0, "O": 0.43, "Hf": 0.57, "Ga": 0.0, "Ba": 0.0}, "threshold_shift_V": -0.097, "largest_force_left_eV_per_angstrom": 0.102, "dopants": {"Ba": {"effective_coordination_number": 5.94, "oxygen_bond_angstrom": 2.767, "share_of_its_oxygens_on_Si": 0.55, "share_of_its_oxygens_on_Hf": 0.41}, "Ga": {"effective_coordination_number": 3.97, "oxygen_bond_angstrom": 1.857, "share_of_its_oxygens_on_Si": 0.57, "share_of_its_oxygens_on_Hf": 0.29}}, "Si_O_Si_bridges": 43, "oxygens_on_one_Si": 10, "O_O_bonds": 0}, "structure_from_the_learned_potentials": {"cell_angstrom": [10.5, 10.5, 30.0], "elements": "Si O Si O O O O Si Si Si O Si Si O O O O O Si O O O Si Si O O Si O O Si Si O Si O O O O O Si O O Si O O O O O Si Si O O O O Si Si O O O O O O Si Si O O O O Si O Si O O O Hf Hf O Hf Hf O Hf Hf O O O O O O O O O Hf Hf Hf O O O O O O O Hf Hf Hf Hf O O O O Hf O O O Hf O O Hf O O O O O Hf O O O O O Hf O O O O Hf O Hf Hf Hf Hf O O O O O Hf Ga Ba O Ga O O O O Ba O Ba O Ba O Ga Ga O O", "tags": "111110010000110110011101010101100001001110000101001011000001110010111011222111211211211111222111121211121212111112122212112122121112111112111221111111111111111111", "positions_angstrom": [[6.417, 6.73, 10.055], [0.386, 8.882, 12.441], [1.697, 4.299, 10.89], [2.906, 1.152, 12.911], [7.35, 0.642, 10.258], [4.228, 0.771, 6.36], [3.615, 0.023, 8.715], [10.1, 6.168, 10.423], [8.544, 1.323, 6.476], [1.654, 8.799, 6.981], [7.317, 7.693, 6.458], [6.32, 3.353, 6.513], [7.837, 4.416, 11.343], [7.275, 3.282, 10.331], [10.498, 6.438, 8.902], [6.795, 5.689, 11.253], [9.152, 4.892, 10.541], [3.289, 8.769, 6.812], [4.272, 9.977, 7.33], [5.715, 10.168, 11.952], [2.308, 1.823, 19.7], [9.702, 6.593, 14.377], [1.027, 1.058, 6.192], [5.91, 3.018, 9.519], [3.034, 5.487, 8.377], [5.111, 1.885, 10.358], [7.544, 6.204, 7.1], [9.399, 7.51, 10.901], [8.376, 9.32, 8.341], [6.18, 1.11, 11.352], [9.845, 0.78, 14.374], [3.107, 3.1, 7.487], [0.102, 6.146, 7.322], [7.594, 2.522, 5.928], [7.888, 10.376, 6.061], [0.267, 1.096, 12.999], [9.104, 5.886, 6.793], [1.35, 9.315, 8.522], [1.613, 1.38, 12.025], [9.702, 10.169, 10.296], [0.885, 5.646, 11.307], [2.081, 4.222, 8.022], [1.308, 1.248, 7.797], [0.946, 4.78, 7.014], [2.177, 1.953, 5.414], [1.464, 3.082, 11.921], [8.712, 1.345, 8.121], [6.734, 8.918, 11.95], [7.343, 9.203, 7.061], [6.665, 4.953, 6.52], [6.304, 2.101, 12.613], [1.139, 9.95, 5.934], [8.261, 9.319, 12.334], [4.002, 5.442, 9.672], [8.544, 0.18, 9.245], [5.803, 9.532, 7.452], [6.145, 2.661, 7.991], [0.892, 7.412, 6.672], [7.179, 6.339, 8.679], [8.21, 3.939, 12.832], [1.372, 3.755, 9.406], [9.629, 9.021, 11.469], [2.012, 0.276, 8.909], [4.918, 3.121, 5.676], [3.24, 4.808, 10.972], [10.025, 1.533, 5.832], [1.712, 0.815, 10.455], [5.468, 6.863, 14.049], [5.155, 4.402, 9.378], [3.613, 2.255, 6.186], [4.782, 6.818, 9.909], [6.764, 8.234, 10.493], [2.159, 9.732, 22.738], [9.165, 8.061, 23.868], [0.426, 5.624, 22.259], [0.415, 6.328, 20.385], [9.167, 2.794, 21.798], [0.597, 0.401, 19.504], [9.174, 4.634, 22.765], [3.716, 5.672, 18.264], [5.653, 7.868, 20.069], [7.416, 6.816, 23.996], [3.978, 8.987, 20.433], [5.725, 9.758, 18.766], [5.663, 1.668, 23.442], [7.433, 3.679, 21.231], [0.272, 1.834, 18.112], [2.073, 4.511, 18.924], [9.353, 7.106, 18.481], [2.034, 7.048, 18.393], [3.906, 0.333, 23.275], [7.407, 0.332, 23.286], [5.662, 8.069, 23.861], [6.977, 4.004, 17.648], [3.947, 3.705, 21.225], [9.216, 4.441, 18.66], [6.022, 2.484, 15.384], [3.918, 9.255, 24.578], [2.541, 2.748, 15.692], [9.166, 1.664, 23.458], [2.238, 2.882, 17.616], [9.239, 2.941, 17.156], [3.955, 0.387, 19.421], [3.926, 5.627, 22.258], [5.704, 1.8, 19.613], [2.164, 1.668, 23.44], [7.756, 6.681, 16.509], [2.154, 7.162, 22.061], [7.586, 5.779, 18.27], [3.991, 1.13, 21.442], [7.377, 8.935, 20.455], [10.267, 1.832, 15.531], [2.198, 2.748, 21.597], [5.676, 4.641, 22.755], [8.252, 0.997, 14.185], [0.405, 0.33, 23.285], [5.656, 7.161, 22.055], [3.915, 6.814, 23.998], [3.171, 5.754, 16.38], [0.411, 9.25, 24.586], [3.867, 6.393, 20.313], [7.299, 0.328, 19.465], [7.405, 9.254, 24.586], [3.918, 1.222, 17.551], [2.175, 4.638, 22.756], [0.416, 6.81, 24.005], [7.592, 1.157, 21.38], [7.43, 5.625, 22.258], [0.402, 3.677, 21.257], [8.586, 3.892, 15.4], [5.606, 6.666, 18.41], [5.664, 9.734, 22.726], [5.738, 2.49, 17.359], [9.212, 10.115, 19.156], [0.426, 5.614, 18.444], [9.227, 8.091, 20.194], [5.657, 2.701, 21.598], [2.162, 8.064, 23.866], [2.194, 9.846, 18.897], [7.41, 6.342, 20.297], [0.256, 1.186, 21.391], [9.168, 7.158, 22.06], [9.159, 9.728, 22.74], [2.204, 7.997, 20.13], [8.173, 5.705, 15.003], [2.707, 0.152, 15.246], [10.016, 9.741, 14.938], [0.18, 8.155, 14.132], [6.257, 7.909, 13.093], [4.023, 6.223, 13.626], [7.666, 1.423, 17.708], [6.468, 5.626, 14.305], [4.254, 3.48, 13.665], [1.85, 8.149, 14.889], [7.429, 9.2, 15.866], [4.234, 3.763, 17.892], [0.547, 4.148, 14.35], [4.978, 7.866, 15.284], [7.439, 2.653, 14.07], [3.224, 7.048, 15.158], [0.489, 8.993, 20.572], [0.495, 4.182, 16.927]]}, "structure_after_r2SCAN": {"cell_angstrom": [10.5, 10.5, 30.0], "elements": "Si O Si O O O O Si Si Si O Si Si O O O O O Si O O O Si Si O O Si O O Si Si O Si O O O O O Si O O Si O O O O O Si Si O O O O Si Si O O O O O O Si Si O O O O Si O Si O O O Hf Hf O Hf Hf O Hf Hf O O O O O O O O O Hf Hf Hf O O O O O O O Hf Hf Hf Hf O O O O Hf O O O Hf O O Hf O O O O O Hf O O O O O Hf O O O O Hf O Hf Hf Hf Hf O O O O O Hf Ga Ba O Ga O O O O Ba O Ba O Ba O Ga Ga O O", "tags": "111110010000110110011101010101100001001110000101001011000001110010111011222111211211211111222111121211121212111112122212112122121112111112111221111111111111111111", "positions_angstrom": [[6.424, 6.773, 10.042], [0.538, 8.991, 12.331], [1.739, 4.327, 10.867], [2.997, 1.123, 12.888], [7.36, 0.632, 10.254], [4.228, 0.771, 6.36], [3.615, 0.023, 8.715], [10.102, 6.202, 10.42], [8.544, 1.323, 6.476], [1.654, 8.799, 6.981], [7.317, 7.693, 6.458], [6.32, 3.353, 6.513], [7.824, 4.47, 11.261], [7.273, 3.306, 10.29], [10.498, 6.438, 8.902], [6.747, 5.709, 11.237], [9.097, 4.972, 10.434], [3.289, 8.769, 6.812], [4.272, 9.977, 7.33], [5.793, 10.17, 11.998], [2.771, 2.176, 19.368], [9.838, 6.701, 14.045], [1.027, 1.058, 6.192], [5.894, 3.019, 9.514], [3.034, 5.487, 8.377], [5.123, 1.869, 10.353], [7.544, 6.204, 7.1], [9.468, 7.57, 10.904], [8.376, 9.32, 8.341], [6.2, 1.105, 11.344], [10.004, 0.921, 14.282], [3.107, 3.1, 7.487], [0.102, 6.146, 7.322], [7.594, 2.522, 5.928], [7.888, 10.376, 6.061], [0.331, 1.168, 12.861], [9.104, 5.886, 6.793], [1.35, 9.315, 8.522], [1.727, 1.395, 11.991], [9.763, 10.221, 10.228], [0.838, 5.603, 11.326], [2.081, 4.222, 8.022], [1.308, 1.248, 7.797], [0.946, 4.78, 7.014], [2.177, 1.953, 5.414], [1.648, 3.1, 11.893], [8.712, 1.345, 8.121], [6.868, 8.964, 11.966], [7.343, 9.203, 7.061], [6.665, 4.953, 6.52], [6.385, 2.125, 12.562], [1.139, 9.95, 5.934], [8.388, 9.426, 12.287], [4.015, 5.494, 9.65], [8.544, 0.18, 9.245], [5.803, 9.532, 7.452], [6.145, 2.661, 7.991], [0.892, 7.412, 6.672], [7.179, 6.339, 8.679], [8.268, 4.043, 12.739], [1.387, 3.76, 9.407], [9.743, 9.095, 11.414], [2.012, 0.276, 8.909], [4.918, 3.121, 5.676], [3.236, 4.945, 10.969], [10.025, 1.533, 5.832], [1.761, 0.839, 10.431], [5.591, 6.963, 14.037], [5.12, 4.394, 9.402], [3.613, 2.255, 6.186], [4.805, 6.872, 9.83], [6.814, 8.246, 10.528], [2.643, 10.127, 22.413], [9.649, 8.456, 23.543], [0.91, 6.019, 21.935], [0.888, 6.741, 20.045], [9.653, 3.196, 21.48], [1.052, 0.74, 19.227], [9.659, 5.03, 22.44], [4.146, 5.98, 17.971], [6.111, 8.232, 19.741], [7.9, 7.211, 23.671], [4.431, 9.35, 20.123], [6.211, 10.061, 18.453], [6.148, 2.064, 23.118], [7.911, 4.071, 20.917], [0.666, 2.197, 17.897], [2.469, 4.899, 18.709], [9.796, 7.462, 18.142], [2.528, 7.408, 18.031], [4.39, 0.728, 22.95], [7.892, 0.728, 22.962], [6.147, 8.464, 23.537], [7.357, 4.331, 17.485], [4.439, 4.097, 20.902], [9.652, 4.806, 18.399], [6.277, 2.742, 15.234], [4.402, 9.65, 24.253], [2.805, 2.888, 15.49], [9.65, 2.06, 23.133], [2.557, 3.276, 17.376], [9.567, 3.238, 16.956], [4.403, 0.726, 19.125], [4.41, 6.023, 21.933], [6.155, 2.11, 19.347], [2.649, 2.064, 23.115], [8.072, 6.996, 16.219], [2.638, 7.557, 21.736], [8.011, 6.113, 17.988], [4.434, 1.531, 21.131], [7.843, 9.285, 20.183], [10.502, 2.015, 15.364], [2.689, 3.14, 21.27], [6.16, 5.036, 22.43], [8.411, 1.136, 14.118], [0.889, 0.726, 22.96], [6.14, 7.556, 21.731], [4.4, 7.209, 23.674], [3.38, 5.768, 16.137], [0.895, 9.646, 24.262], [4.316, 6.76, 19.991], [7.768, 0.646, 19.201], [7.889, 9.649, 24.262], [4.446, 1.453, 17.263], [2.659, 5.034, 22.432], [0.9, 7.205, 23.68], [8.078, 1.549, 21.062], [7.915, 6.02, 21.933], [0.888, 4.075, 20.949], [8.893, 4.138, 15.252], [6.032, 6.996, 18.116], [6.149, 10.129, 22.401], [6.113, 2.801, 17.196], [9.676, 10.448, 18.883], [0.857, 5.984, 18.109], [9.702, 8.456, 19.859], [6.138, 3.093, 21.294], [2.646, 8.459, 23.542], [2.638, 10.196, 18.551], [7.875, 6.73, 19.983], [0.745, 1.581, 21.076], [9.653, 7.553, 21.735], [9.643, 10.123, 22.416], [2.662, 8.349, 19.788], [8.332, 5.877, 14.778], [2.798, 0.273, 15.283], [10.156, 9.886, 14.847], [0.273, 8.292, 14.023], [6.529, 7.997, 13.198], [4.167, 6.415, 13.458], [8.096, 1.765, 17.483], [6.539, 5.69, 14.321], [4.388, 3.61, 13.588], [1.898, 8.222, 14.859], [7.455, 9.477, 15.677], [4.6, 4.047, 17.692], [0.754, 4.361, 14.143], [5.04, 7.958, 15.251], [7.588, 2.756, 13.922], [3.299, 7.152, 14.998], [0.968, 9.361, 20.278], [0.894, 4.482, 16.676]]}, "run_times": ["melt and quench of 2 cells with the learned potential PET-MAD, 64 runs (162 atoms): 2,363 to 5,085 s each on 4 vCPUs (AMD EPYC, Intel Xeon).", "r²SCAN relaxation, 128 runs (162 atoms): 105 to 721 s each on 16 vCPUs (AMD EPYC, Intel Xeon).", "HSE06 single point, 4 runs (162 atoms): 420 to 1,134 s each on 16 vCPUs (AMD EPYC, Intel Xeon)."]}